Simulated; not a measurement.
{"series": "Ions by the loss of H from AsHX2, in the gas", "what_changes": "the ligand X", "about": "These values are gathered from the members' own records, and the series may have further members that aren't given here. A pair of members is compared in the methods that have both. The methods disagree on it if two put it in opposite orders, each by more than any stated margin, and it's otherwise too close to tell if one is within that margin. Signs are counted likewise. A percentage is null where the mean size is within the margin. Agreement between methods doesn't show that they're right.", "quantities": [{"quantity": "the threshold at 0 K of dissociative attachment, with the electron on what is lost, in eV", "methods_and_checks": ["A threshold is the least energy that an electron has to bring for the parts at rest, with no barrier or resonance calculated, and a negative one means that the step gives out energy. Single points in PySCF, in a triple-zeta basis with diffuse functions (quadruple zeta for CCSD(T)), on ωB97X-D3(BJ) structures, with a shared spin–orbit shift and, unless the value is vertical, zero-point energy. A member may never have been made. Each ion has the lowest form that any start reached. Other isomers weren't searched for, and may lie lower. Thresholds of attachment aren't checked against measurements."], "members": [{"member": "e⁻ + AsHMe2 → AsMe2 + H⁻ (X = Me)", "ωB97M-V": 2.27, "PBE0-D3(BJ)": 2.37, "r²SCAN-D4": 2.29, "B2GP-PLYP-D3(BJ)": 2.46, "CCSD(T)": 2.34}, {"member": "e⁻ + AsHF2 → AsF2 + H⁻ (X = F)", "ωB97M-V": 2.05, "PBE0-D3(BJ)": 2.16, "r²SCAN-D4": 2.09, "B2GP-PLYP-D3(BJ)": 2.25, "CCSD(T)": 2.16}, {"member": "e⁻ + AsHCl2 → AsCl2 + H⁻ (X = Cl)", "ωB97M-V": 1.97, "PBE0-D3(BJ)": 2.07, "r²SCAN-D4": 1.98, "B2GP-PLYP-D3(BJ)": 2.16, "CCSD(T)": 2.06}, {"member": "e⁻ + AsHBr2 → AsBr2 + H⁻ (X = Br)", "ωB97M-V": 1.97, "PBE0-D3(BJ)": 2.05, "r²SCAN-D4": 1.97, "B2GP-PLYP-D3(BJ)": 2.14, "CCSD(T)": 2.04}, {"member": "e⁻ + AsH(NHMe)2 → As(NHMe)2 + H⁻ (X = NHMe, methylamido)", "ωB97M-V": 2.16, "PBE0-D3(BJ)": 2.24, "r²SCAN-D4": 2.14, "B2GP-PLYP-D3(BJ)": 2.34, "CCSD(T)": 2.24}, {"member": "e⁻ + AsH(NEtMe)2 → As(NEtMe)2 + H⁻ (X = NEtMe, ethylmethylamido)", "ωB97M-V": 2.1, "PBE0-D3(BJ)": 2.18, "r²SCAN-D4": 2.06, "B2GP-PLYP-D3(BJ)": 2.28, "CCSD(T)": 2.18}, {"member": "e⁻ + AsH(NEt2)2 → As(NEt2)2 + H⁻ (X = NEt2, diethylamido)", "ωB97M-V": 2.06, "PBE0-D3(BJ)": 2.13, "r²SCAN-D4": 2.02, "B2GP-PLYP-D3(BJ)": 2.23}, {"member": "e⁻ + AsH(OiPr)2 → As(OiPr)2 + H⁻ (X = OiPr, isopropoxo)", "ωB97M-V": 2.12, "PBE0-D3(BJ)": 2.21, "r²SCAN-D4": 2.13, "B2GP-PLYP-D3(BJ)": 2.31, "CCSD(T)": 2.21}], "agreement": {"margin": 0.05, "all methods": {"on_each_member's_sign": {"agree": 8, "disagree": 0}, "on_each_pair's_order": {"agree": 18, "disagree": 0, "too_close_to_tell": 10}}, "PBE0-D3(BJ) against ωB97M-V": {"on_each_member's_sign": {"agree": 8, "disagree": 0}, "on_each_pair's_order": {"agree": 21, "disagree": 0, "too_close_to_tell": 7}, "mean_difference": 0.0887, "mean_absolute_difference_as_percent_of_the_mean_size": 4.3, "mean_absolute_difference_in_changes_between_members_as_percent_of_their_mean_size": 13.6}, "r²SCAN-D4 against ωB97M-V": {"on_each_member's_sign": {"agree": 8, "disagree": 0}, "on_each_pair's_order": {"agree": 18, "disagree": 0, "too_close_to_tell": 10}, "mean_difference": -0.0025, "mean_absolute_difference_as_percent_of_the_mean_size": 1.1, "mean_absolute_difference_in_changes_between_members_as_percent_of_their_mean_size": 29.1}, "B2GP-PLYP-D3(BJ) against ωB97M-V": {"on_each_member's_sign": {"agree": 8, "disagree": 0}, "on_each_pair's_order": {"agree": 22, "disagree": 0, "too_close_to_tell": 6}, "mean_difference": 0.184, "mean_absolute_difference_as_percent_of_the_mean_size": 8.8, "mean_absolute_difference_in_changes_between_members_as_percent_of_their_mean_size": 10.6}, "CCSD(T) against ωB97M-V": {"on_each_member's_sign": {"agree": 7, "disagree": 0}, "on_each_pair's_order": {"agree": 16, "disagree": 0, "too_close_to_tell": 5}, "mean_difference": 0.0843, "mean_absolute_difference_as_percent_of_the_mean_size": 4.0, "mean_absolute_difference_in_changes_between_members_as_percent_of_their_mean_size": 12.6}}}, {"quantity": "the threshold at 0 K of dissociative ionisation, in eV", "methods_and_checks": ["A threshold is the least energy that an electron has to bring for the parts at rest, with no barrier or resonance calculated, and a negative one means that the step gives out energy. Single points in PySCF, in a triple-zeta basis with diffuse functions (quadruple zeta for CCSD(T)), on ωB97X-D3(BJ) structures, with a shared spin–orbit shift and, unless the value is vertical, zero-point energy. A member may never have been made. Each ion has the lowest form that any start reached. Other isomers weren't searched for, and may lie lower. The check that follows covers only the members that are marked as within it. On 16 measured thresholds of dissociative ionisation (of halomethanes, three hydrides and three carbonyls), ωB97M-V is off by a mean of 0.25 eV (2.1%), which passes the limit of 3% that was set beforehand, as do its trends."], "members": [{"member": "e⁻ + AsHMe2 → AsMe2⁺ + H + 2 e⁻ (X = Me)", "ωB97M-V": 10.8, "PBE0-D3(BJ)": 10.81, "r²SCAN-D4": 10.92, "B2GP-PLYP-D3(BJ)": 10.8, "CCSD(T)": 10.92}, {"member": "e⁻ + AsHF2 → AsF2⁺ + H + 2 e⁻ (X = F)", "ωB97M-V": 11.84, "PBE0-D3(BJ)": 11.89, "r²SCAN-D4": 11.92, "B2GP-PLYP-D3(BJ)": 11.81, "CCSD(T)": 11.9}, {"member": "e⁻ + AsHCl2 → AsCl2⁺ + H + 2 e⁻ (X = Cl)", "ωB97M-V": 11.34, "PBE0-D3(BJ)": 11.32, "r²SCAN-D4": 11.32, "B2GP-PLYP-D3(BJ)": 11.27, "CCSD(T)": 11.39}, {"member": "e⁻ + AsHBr2 → AsBr2⁺ + H + 2 e⁻ (X = Br)", "ωB97M-V": 11.14, "PBE0-D3(BJ)": 11.05, "r²SCAN-D4": 11.04, "B2GP-PLYP-D3(BJ)": 11.0, "CCSD(T)": 11.14}, {"member": "e⁻ + AsH(NHMe)2 → As(NHMe)2⁺ + H + 2 e⁻ (X = NHMe, methylamido)", "ωB97M-V": 8.79, "PBE0-D3(BJ)": 8.72, "r²SCAN-D4": 8.7, "B2GP-PLYP-D3(BJ)": 8.66, "CCSD(T)": 8.81}, {"member": "e⁻ + AsH(NEtMe)2 → As(NEtMe)2⁺ + H + 2 e⁻ (X = NEtMe, ethylmethylamido)", "ωB97M-V": 8.57, "PBE0-D3(BJ)": 8.46, "r²SCAN-D4": 8.4, "B2GP-PLYP-D3(BJ)": 8.37, "CCSD(T)": 8.53}, {"member": "e⁻ + AsH(NEt2)2 → As(NEt2)2⁺ + H + 2 e⁻ (X = NEt2, diethylamido)", "ωB97M-V": 8.49, "PBE0-D3(BJ)": 8.36, "r²SCAN-D4": 8.3, "B2GP-PLYP-D3(BJ)": 8.26}, {"member": "e⁻ + AsH(OiPr)2 → As(OiPr)2⁺ + H + 2 e⁻ (X = OiPr, isopropoxo)", "ωB97M-V": 9.46, "PBE0-D3(BJ)": 9.4, "r²SCAN-D4": 9.36, "B2GP-PLYP-D3(BJ)": 9.32, "CCSD(T)": 9.5}], "agreement": {"margin": 0.05, "all methods": {"on_each_member's_sign": {"agree": 8, "disagree": 0}, "on_each_pair's_order": {"agree": 28, "disagree": 0}}, "PBE0-D3(BJ) against ωB97M-V": {"on_each_member's_sign": {"agree": 8, "disagree": 0}, "on_each_pair's_order": {"agree": 28, "disagree": 0}, "mean_difference": -0.0525, "mean_absolute_difference_as_percent_of_the_mean_size": 0.7, "mean_absolute_difference_in_changes_between_members_as_percent_of_their_mean_size": 4.6}, "r²SCAN-D4 against ωB97M-V": {"on_each_member's_sign": {"agree": 8, "disagree": 0}, "on_each_pair's_order": {"agree": 28, "disagree": 0}, "mean_difference": -0.0588, "mean_absolute_difference_as_percent_of_the_mean_size": 1.1, "mean_absolute_difference_in_changes_between_members_as_percent_of_their_mean_size": 8.0}, "B2GP-PLYP-D3(BJ) against ωB97M-V": {"on_each_member's_sign": {"agree": 8, "disagree": 0}, "on_each_pair's_order": {"agree": 28, "disagree": 0}, "mean_difference": -0.118, "mean_absolute_difference_as_percent_of_the_mean_size": 1.2, "mean_absolute_difference_in_changes_between_members_as_percent_of_their_mean_size": 5.9}, "CCSD(T) against ωB97M-V": {"on_each_member's_sign": {"agree": 7, "disagree": 0}, "on_each_pair's_order": {"agree": 21, "disagree": 0}, "mean_difference": 0.0357, "mean_absolute_difference_as_percent_of_the_mean_size": 0.5, "mean_absolute_difference_in_changes_between_members_as_percent_of_their_mean_size": 3.8}}}, {"quantity": "the threshold at 0 K of dissociative attachment, with the electron on what remains, in eV", "methods_and_checks": ["A threshold is the least energy that an electron has to bring for the parts at rest, with no barrier or resonance calculated, and a negative one means that the step gives out energy. Single points in PySCF, in a triple-zeta basis with diffuse functions (quadruple zeta for CCSD(T)), on ωB97X-D3(BJ) structures, with a shared spin–orbit shift and, unless the value is vertical, zero-point energy. A member may never have been made. Each ion has the lowest form that any start reached. Other isomers weren't searched for, and may lie lower. Thresholds of attachment aren't checked against measurements."], "members": [{"member": "e⁻ + AsHMe2 → AsMe2⁻ + H (X = Me)", "ωB97M-V": 2.39, "PBE0-D3(BJ)": 2.38, "r²SCAN-D4": 2.4, "B2GP-PLYP-D3(BJ)": 2.37, "CCSD(T)": 2.36}, {"member": "e⁻ + AsHF2 → AsF2⁻ + H (X = F)", "ωB97M-V": 1.66, "PBE0-D3(BJ)": 1.67, "r²SCAN-D4": 1.74, "B2GP-PLYP-D3(BJ)": 1.68, "CCSD(T)": 1.73}, {"member": "e⁻ + AsHCl2 → AsCl2⁻ + H (X = Cl)", "note": "The methods disagree on the spin of AsCl2⁻: the triplet is lower in r²SCAN-D4, by up to 0.04 eV. The relaxed AsCl2⁻ is taken as the singlet in every method.", "ωB97M-V": 0.97, "PBE0-D3(BJ)": 0.99, "r²SCAN-D4": 1.05, "B2GP-PLYP-D3(BJ)": 0.96, "CCSD(T)": 0.99}, {"member": "e⁻ + AsHBr2 → AsBr2⁻ + H (X = Br)", "note": "The methods disagree on the spin of AsBr2⁻: the triplet is lower in PBE0-D3(BJ) and r²SCAN-D4, by up to 0.12 eV. The relaxed AsBr2⁻ is taken as the singlet in every method.", "ωB97M-V": 0.82, "PBE0-D3(BJ)": 0.85, "r²SCAN-D4": 0.91, "B2GP-PLYP-D3(BJ)": 0.81, "CCSD(T)": 0.81}, {"member": "e⁻ + AsH(NHMe)2 → As(NHMe)2⁻ + H (X = NHMe, methylamido)", "ωB97M-V": 2.11, "PBE0-D3(BJ)": 2.1, "r²SCAN-D4": 2.11, "B2GP-PLYP-D3(BJ)": 2.1, "CCSD(T)": 2.1}, {"member": "e⁻ + AsH(NEtMe)2 → As(NEtMe)2⁻ + H (X = NEtMe, ethylmethylamido)", "ωB97M-V": 1.98, "PBE0-D3(BJ)": 1.98, "r²SCAN-D4": 1.96, "B2GP-PLYP-D3(BJ)": 2.0, "CCSD(T)": 1.98}, {"member": "e⁻ + AsH(NEt2)2 → As(NEt2)2⁻ + H (X = NEt2, diethylamido)", "ωB97M-V": 1.93, "PBE0-D3(BJ)": 1.93, "r²SCAN-D4": 1.9, "B2GP-PLYP-D3(BJ)": 1.94}, {"member": "e⁻ + AsH(OiPr)2 → As(OiPr)2⁻ + H (X = OiPr, isopropoxo)", "ωB97M-V": 1.85, "PBE0-D3(BJ)": 1.86, "r²SCAN-D4": 1.88, "B2GP-PLYP-D3(BJ)": 1.87, "CCSD(T)": 1.87}], "agreement": {"margin": 0.05, "all methods": {"on_each_member's_sign": {"agree": 8, "disagree": 0}, "on_each_pair's_order": {"agree": 26, "disagree": 0, "too_close_to_tell": 2}}, "PBE0-D3(BJ) against ωB97M-V": {"on_each_member's_sign": {"agree": 8, "disagree": 0}, "on_each_pair's_order": {"agree": 27, "disagree": 0, "too_close_to_tell": 1}, "mean_difference": 0.00625, "mean_absolute_difference_as_percent_of_the_mean_size": 0.7, "mean_absolute_difference_in_changes_between_members_as_percent_of_their_mean_size": 2.7}, "r²SCAN-D4 against ωB97M-V": {"on_each_member's_sign": {"agree": 8, "disagree": 0}, "on_each_pair's_order": {"agree": 26, "disagree": 0, "too_close_to_tell": 2}, "mean_difference": 0.03, "mean_absolute_difference_as_percent_of_the_mean_size": 2.5, "mean_absolute_difference_in_changes_between_members_as_percent_of_their_mean_size": 9.0}, "B2GP-PLYP-D3(BJ) against ωB97M-V": {"on_each_member's_sign": {"agree": 8, "disagree": 0}, "on_each_pair's_order": {"agree": 27, "disagree": 0, "too_close_to_tell": 1}, "mean_difference": 0.0025, "mean_absolute_difference_as_percent_of_the_mean_size": 0.9, "mean_absolute_difference_in_changes_between_members_as_percent_of_their_mean_size": 3.0}, "CCSD(T) against ωB97M-V": {"on_each_member's_sign": {"agree": 7, "disagree": 0}, "on_each_pair's_order": {"agree": 21, "disagree": 0}, "mean_difference": 0.00857, "mean_absolute_difference_as_percent_of_the_mean_size": 1.4, "mean_absolute_difference_in_changes_between_members_as_percent_of_their_mean_size": 5.3}}}]}